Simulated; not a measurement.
{"formula": "Eu2MgTaO6", "space_group": "P2_1/c", "property": "relaxed structure and formation energy", "method": {"name": "r²SCAN", "program": "dft", "known_error": "On oxides and halides in our tests, it missed measured formation enthalpies by 0.07 eV per atom and volumes by 1% on average. Its competing phases and elements may have used any of our builds. Put on one zero, their energies agreed within 0.13 meV per atom in nine of ten, but about one magnetic run in fifty ended in another state."}, "notes": ["A learned potential took the relaxation's first steps, and DFT finished it. No distortion of lower symmetry was looked for, except any that an order of spins or orbitals brings, so the crystal may be unstable against one.", "The values with spin–orbit coupling rest on a further run, with no atom moved and the spins started along c. All the others leave it out.", "The hull is built from a list of measured and predicted phases of these elements, in the same method. Most of those were relaxed by a learned potential and then loosely by DFT, which in a few left the potential's cell as it was.", "In our tests the cohesive energies of 22 transition metals missed by 0.4 eV per atom on average, and a compound carries its elements' errors in proportion.", "A label such as O1 counts that element's sites, in the structure's order.", "Our list of phases has no other structure of this formula, so none was compared.", "r²SCAN can make the volume of a compound of divalent Eu 5% too small. It also binds trivalent Eu too weakly, by about 0.6 eV for each Eu atom beyond its usual error, in our test against measurement.", "r²SCAN can choose the wrong magnetic order in a metal."], "caution": "Some of these results are doubtful; see the notes after them.", "structure": {"cell": {"a": 5.542, "b": 5.653, "c": 9.628, "beta": 125.01}, "sites": [["Eu", "4e", 0.2403, 0.0443, 0.7486], ["Mg", "2a", 0, 0, 0], ["Ta", "2d", 0.5, 0, 0.5], ["O", "4e", 0.1694, 0.1996, 0.4581], ["O", "4e", 0.2563, 0.7126, 0.4544], ["O", "4e", 0.3397, 0.025, 0.2556]], "relaxed_in": "r²SCAN", "before_relaxation": {"source": "a guess, made by putting other elements into another crystal's structure, and relaxing or resizing it with learned potentials", "space_group": "P2_1/c", "cell": {"a": 5.536, "b": 5.669, "c": 9.612, "beta": 125.01}, "sites": [["Eu", "4e", 0.2389, 0.0456, 0.7485], ["Mg", "2a", 0, 0, 0], ["Ta", "2d", 0.5, 0, 0.5], ["O", "4e", 0.1686, 0.2009, 0.4567], ["O", "4e", 0.2532, 0.7139, 0.4529], ["O", "4e", 0.3414, 0.0256, 0.2553]]}}, "values": {"formation_energy_eV_per_atom": -3.309, "energy_above_hull_meV_per_atom": 0, "cohesive_energy_eV_per_atom": 6.42, "band_gap_eV": 0.0, "states_at_fermi_level_per_eV_per_atom": 1.02, "unenhanced_sommerfeld_coefficient_mJ_per_K2_per_mol_of_atoms": 2.4, "density_g_per_cm3": 8.13, "volume_Å3_per_atom": 12.35, "magnetic_order": "ferromagnetic", "kind_of_order_is_decided_in_this_method": false, "net_moment_μB_per_formula_unit": 13.0, "formation_energy_with_spin_orbit_eV_per_atom": -3.316, "band_gap_with_spin_orbit_eV": 0.0, "states_at_fermi_level_with_spin_orbit_per_eV_per_atom": 1.02, "dimensions_of_bonding": 3, "is_polar": false, "nearest_neighbours_Å": {"Ta–O": 1.99, "Mg–O": 2.07, "Eu–O": 2.38}, "neighbours": {"Eu": "8 O at 2.38 to 2.78 Å [2 more O at 3.22 to 3.26 Å]", "Mg": "6 O (2 at 2.07 and 4 at 2.09 Å) [MgO₆ octahedron]", "Ta": "6 O at 1.99 Å [TaO₆ octahedron]", "O1": "1 Ta at 1.99 Å, 1 Mg at 2.09 Å and 3 Eu (1 at 2.41, 1 at 2.69 and 1 at 2.74 Å)", "O2": "1 Ta at 1.99 Å, 1 Mg at 2.09 Å and 3 Eu (1 at 2.42, 1 at 2.67 and 1 at 2.78 Å)", "O3": "1 Ta at 1.99 Å, 1 Mg at 2.07 Å and 2 Eu at 2.38 and 2.49 Å"}, "shortest_distances_of_other_pairs_Å": {"Eu–Mg": 3.24, "Eu–Ta": 3.25, "Eu–Eu": 3.89, "Mg–Ta": 3.94}, "lowest_mixture_of_other_formulas": [{"formula": "Eu2TaO5", "space_group": "Pnma", "share_of_atoms": 0.8, "formation_energy_eV_per_atom": -3.317, "structure_is_by_analogy": true}, {"formula": "MgO", "space_group": "Fm-3m", "share_of_atoms": 0.2, "formation_energy_eV_per_atom": -2.973, "structure_is_from": "the Materials Project"}], "energy_above_that_mixture_meV_per_atom": -61}, "notes_on_the_results": {"notes": ["The states at the Fermi level are averaged over about 0.1 eV. Its bands overlap so little that this average may be what gives it most of them, so they and the Sommerfeld coefficient are only rough.", "Through its 8 O, Eu shares faces with 1 Mg and 1 Ta, edges with 4 Eu, 2 Mg and 2 Ta, and corners with 6 Eu, 1 Mg and 1 Ta. Through its 6 O, Mg shares faces with 2 Eu, edges with 4 Eu, and corners with 2 Eu and 6 Ta. Through its 6 O, Ta shares faces with 2 Eu, edges with 4 Eu, and corners with 2 Eu and 6 Mg.", "The formation energy is relative to distorted bcc Eu (antiferromagnetic in r²SCAN), hcp Mg, bcc Ta and O₂ molecules.", "The relaxed crystal is itself among the listed phases, one built by analogy with a form of Sr₂ScTaO₆.", "Its Eu has a moment of about 6 μB, which marks it as trivalent, or nearly so. The real trivalent ion has no moment in its ground state, since its orbital moment, which is left out here, cancels its spin. r²SCAN also puts its one empty majority-spin 4f level at or just above the Fermi level, which closes any real gap or makes it far too narrow.", "The magnetic order is undecided, since the lowest states are too close to rank with confidence.", "It has no gap, as the valence and conduction bands overlap, by at least 0.05 eV. r²SCAN puts europium's filled 4f states too high, which often closes a gap, and then makes its magnetic order unreliable. In that functional the crystal's electrons nearly fill whole bands, so the real one may well be a semiconductor."]}, "run_times": {"relaxation_and_ground_state": ["The learned potential PET-OMat, first guess at the structure, which DFT may not use (20 atoms): 7 s on 4 vCPUs (AMD EPYC).", "r²SCAN single point (20 atoms, 36 k-points, spin-polarised): 27 s on 4 vCPUs (Intel Xeon).", "r²SCAN single point, 20 runs (spin-polarised): from 9 s (20 atoms, 120 k-points, light settings) to 3.8 min (40 atoms, 224 k-points) on 16 vCPUs, summing to 20 min.", "r²SCAN relaxation (20 atoms, 150 k-points, spin-polarised, 5 steps): 43 s on 16 vCPUs (Intel Xeon).", "r²SCAN single point with band energies, 2 runs (20 atoms, 448 k-points, spin-polarised): 47 s (bands at 261 k-points) and 72 s (bands at 15 k-points) on 16 vCPUs.", "r²SCAN single point with density of states (20 atoms, 72 k-points, 576-point k-mesh for the density of states, spin-polarised): 40 s on 16 vCPUs (Intel Xeon).", "r²SCAN+SOC single point with density of states (20 atoms, 72 k-points, 576-point k-mesh for the density of states): 3.1 min on 16 vCPUs (Intel Xeon).", "Together these used 7.2 vCPU-hours."]}}